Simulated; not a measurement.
{"formula": "CoPt4Zn", "space_group": "P4/mmm", "property": "magnetic ground state among collinear orders", "method": {"name": "r²SCAN", "program": "dft", "known_error": "On metals of V to Ni other than oxides and halides in our tests, it told rightly whether a magnet has a net moment or is an antiferromagnet in 82 of 96, made strong magnets' net moments 14% too large on average, and gave moments to 13 of 22 that have no magnetic order. Its competing phases and elements may have used any of our builds. Put on one zero, their energies agreed within 0.13 meV per atom in nine of ten, but about one magnetic run in fifty ended in another state."}, "notes": ["The moments are spins alone, and a site's is that within a sphere whose radius is about 0.4 of its atom's shortest bond.", "A label such as Pt1 counts that element's sites, in the structure's order.", "The values with spin–orbit coupling rest on a further run, with no atom moved and the spins started along c. All the others leave it out.", "Moments that are too large can reverse the polarisation's sign, as they do in iron.", "r²SCAN puts the magnetic metals Cr, Fe and Co too low in energy beside many of their compounds, so one that has been made can seem unstable, most of all where that element is among its competing phases.", "In our tests r²SCAN made most magnetic metals' net moments too large, a few by over half. A weak moment can be several times too large, and even a large one may not be real."], "caution": "Some of these results are doubtful; see the notes after them.", "values": {"magnetic_order": "ferromagnetic", "kind_of_order_is_decided_in_this_method": true, "net_moment_μB_per_formula_unit": 2.82, "magnetisation_T": 0.38, "site_moments_μB": {"Co": 2.26, "Pt1": 0.04, "Pt2": 0.3}, "spin_polarisation_at_fermi_level_percent": -39, "with_spin_orbit": {"sizes_of_spin_moments_μB": {"Co": 2.23, "Pt": {"from": 0.04, "to": 0.27}}, "net_spin_moment_μB_per_formula_unit": 2.72}, "without_it_on_the_same_k_points": {"sizes_of_spin_moments_μB": {"Co": 2.27, "Pt": {"from": 0.05, "to": 0.29}}, "net_spin_moment_μB_per_formula_unit": 2.8}, "list_of_orders": [{"order": "spins opposed in none of the Co–Co pairs at 2.74 Å and all at 11.37 Å", "energy_meV_per_magnetic_atom": -17.7}, {"order": "parallel spins", "energy_meV_per_magnetic_atom": 0}, {"order": "spins opposed in none of the Co–Co pairs at 2.74 Å and half at 11.37 Å", "energy_meV_per_magnetic_atom": 0.7}, {"order": "spins opposed in 1/4 of the Co–Co pairs at 2.74 Å and all at 11.37 Å", "energy_meV_per_magnetic_atom": 106}, {"order": "spins opposed in all of the Co–Co pairs at 2.74 Å and none at 11.37 Å", "energy_meV_per_magnetic_atom": 125}]}, "structure": {"cell": {"a": 2.752, "c": 11.291}, "sites": [["Co", "1a", 0, 0, 0], ["Pt", "2g", 0, 0, 0.3401], ["Pt", "2h", 0.5, 0.5, 0.1559], ["Zn", "1d", 0.5, 0.5, 0.5]], "relaxed_in": "r²SCAN", "starting_structure": "a calculated one from the Alexandria database"}, "ground_state": {"method": "r²SCAN", "program": "dft", "energy_above_hull_meV_per_atom": 17}, "notes_on_the_results": {"notes": ["By their coarse meshes of k-points, the list's energies can be several meV off.", "The polarisation is averaged over about 0.1 eV, and is negative since it favours the minority spin.", "This is the lowest state found from ten collinear starts. The list's distances and energies, per Co, are from rougher runs with fewer k-points, on the structure relaxed from parallel spins. With the two compared states relaxed and with the full k-points, the best other state lies 5.7 meV per Co higher. The list leaves out further states, from +123 up."]}}